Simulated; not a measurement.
{"title": "On β-ZrF₄(-111), Zn(CH₃)₂ hands one CH₃ to one Zr atom, and leaves with one of the surface's halogen atoms", "sort": "barrier of a ligand exchange", "process": "A model of a step in thermal atomic layer etching. Materials and reagents are varied systematically, so this pair needn't be a known or workable etch.", "equation": "F* + Zn(CH₃)₂ → CH₃* + ZnF(CH₃)", "notation": "A star marks what is bound to the surface. Each gas is the one written molecule, though some would condense or form dimers, as those of Al and Ga do strongly.", "surface": "β-ZrF₄(-111). The reacting atom is one of the top Zr atoms, chosen for its low coordination. It starts with 6 F as neighbours, of which 1 F is terminal. Only paths that hand the ligand to that atom were searched.", "series": [{"series": "On fluorides and fluorinated surfaces, Zn(CH₃)₂ hands one CH₃ to a metal atom, and leaves with one of the surface's halogen atoms", "what_changes": "the surface", "here": "β-ZrF₄(-111)"}, {"series": "On surfaces of ZrF₄, Zn(CH₃)₂ hands one CH₃ to a metal atom, and leaves with one of the surface's halogen atoms", "what_changes": "the face or the site", "here": "β-ZrF₄(-111)"}, {"series": "On β-ZrF₄(-111), a reagent hands one CH₃ to one Zr atom, and leaves with one of the surface's halogen atoms", "what_changes": "the reagent", "here": "Zn(CH₃)₂"}], "method": {"slab": "The slab was cut from the crystal, at r²SCAN+rVV10's lattice, as a stoichiometric and nonpolar one whose ending the learned potential PET-MAD chose. Both its sides were relaxed in r²SCAN+rVV10 before its lowest atoms were held. For this record DFT relaxed all but the 40 held atoms of the slab's 135 (Zr₂₇F₁₀₈), in a periodic cell of 12.59 by 15.35 Å at 112° (1.80 nm²) that is 27.5 Å high.", "dft": "Plane-wave PAW DFT, with a cutoff of 570 eV (around which the plane waves fade out), the Γ point alone, Gaussian smearing of 0.02 eV and a dipole correction. Each gas is one molecule in a box, at the same cutoff. Structures were converged on r²SCAN+rVV10's own forces, to 0.03 eV/Å unless a doubt says otherwise, by our optimiser, in which a learned potential only chooses the next point. Each energy is then a single point with a search for lower electronic states, magnetic ones included. The values in HSE06-D3(BJ), rev-vdW-DF2, RPBE and ωB97M-V are such single points on r²SCAN+rVV10's structures, and not those methods' own minima or saddles. RPBE has no dispersion term, so can put a state that dispersion binds, as it does a large adsorbed molecule, far too high.", "search": "Paths were searched with the potential PET-MAD (PET-MAD-S 1.6, learned from r²SCAN without spin), with D3(BJ) added. From 30 choices of reacting atoms it relaxed 267 poses with the bonds half made, tried to climb from 56 of them to saddles, and drove the bonds from 20 other starts, and found 57 paths, repeats included. The choices were of these sorts: Zn goes to a terminal F of the same Zr atom; Zn goes to a terminal F that isn't bonded to that Zr atom; Zn goes to a bridging F of the same Zr atom. 5 of the lowest paths were then tried in DFT. The record gives one that runs downhill from the gas if there is one, and otherwise the lowest, preferring those without side reactions. Each saddle has a negative curvature in DFT, and was followed down on both sides. A lower path, or another reaction altogether, may exist. Any barrier between the gas and the path's start wasn't searched for in DFT. Where a path's products lie above its saddle, it was ranked mostly by their energy in the potential. The potential also searched for deeper bound states, from about 30 starts in which the ligand had already passed. In r²SCAN+rVV10, none had a rise to the products over 0.1 eV above the path's largest.", "zero_point_terms": "They are harmonic, from the vibrations of 16 atoms at and around the reacting bonds, with all the others held.", "warnings": "The optimiser's points go through the program's interface for dynamics, which can warn of a trajectory's energy whenever the search jumps to an unrelated structure. A real change of electronic state at a given structure shows against its single point, and is then listed as a doubt."}, "known_errors": ["This sort missed our check against the temperatures at which chlorosilanes begin to exchange Cl for F on fluoride powders, which tests only an order. Over 14 cases, the path's highest point over the free reagent in r²SCAN+rVV10 put 16 of 22 like pairs (73%) in the measured order, where the mark was 75% and chance gives 50%. No other reagent or sort of surface was tested. Si(CH₃)₄, which doesn't react, lay above SiCl₄ on 5 of the 5 fluorides that have both values, where the mark was 5 of 6. No single step's measured barrier was found.", "A search with twice the effort and another seed led DFT to a highest saddle or a product over 0.1 eV lower in 8 of 28 repeated cases (by up to 1.19 eV), and to another sort of outcome in 3. On bare oxides alone, it found a lower one in 4 of 7. A finer k-mesh changed 14 cases' energies by 0.003 eV on average (0.4% of their mean size), and by at most 0.01.", "Molecules and crystals passed our check of the changes between like cases, against measured or tabulated enthalpies, which include the vibrations that these energies lack. r²SCAN+rVV10's mean errors, with their shares of the enthalpies' mean size, were 0.17 eV (5%) for 19 sublimations of halides, 0.10 eV (9%) for 13 gaseous dimers and adducts, 0.31 eV (33%) for 9 gas reactions that each exchange two to four F for Cl (half of it from InF₃ alone) and 0.33 eV (35%) for 4 reactions that form gaseous acetylacetonates. In the first two groups its values mostly lie above the enthalpies. On r²SCAN+rVV10's structures the four shares were 4, 8, 50 and 52% in HSE06-D3(BJ); 11, 10, 39 and 46% in rev-vdW-DF2; 43, 42, 41 and 53% in RPBE; 4, 5, 35 and 24% in ωB97M-V.", "Energies are electronic ones, extrapolated to no smearing, with no zero-point, thermal or entropy terms and no spin–orbit coupling. They hold for this slab and coverage, and the slab's size wasn't varied for this case."], "reacting_bonds": {"site_and_mechanism": "Zn goes to a terminal F of the same Zr atom", "bonds_to_form": ["C141–Zr17", "Zn136–F112"], "bonds_to_break": ["Zn136–C141"], "bonds_free_to_break_or_stay": ["F112–Zr17"]}, "outcome": "Two saddles were found on the path. The step's largest rise is from the adsorbed complex to the products apart.", "values": [{"quantity": "barrier", "definition": "The energy of saddle 2 less that of the adsorbed complex. It's the path's largest rise from a minimum to a later saddle. The path itself starts 0.11 eV above the latter, and no barrier between those two was calculated.", "eV": {"r²SCAN+rVV10": 0.63, "HSE06-D3(BJ)": 0.75, "rev-vdW-DF2": 0.84, "RPBE": 0.88, "ωB97M-V": 0.71}, "agreement": "The slab's 4 methods with dispersion span 0.21 eV, or 33% of r²SCAN+rVV10's value.", "zero_point_term_to_add_eV": {"r²SCAN+rVV10": 0.0}}, {"quantity": "saddle's energy from the gas", "definition": "The energy of saddle 2 less that of the reactants apart. It's negative where the saddle lies below the gas's level.", "eV": {"r²SCAN+rVV10": 0.09, "HSE06-D3(BJ)": 0.18, "rev-vdW-DF2": 0.46, "RPBE": 1.2, "ωB97M-V": 0.18}, "agreement": "The slab's 4 methods with dispersion agree on the sign, and span 0.37 eV. RPBE, without dispersion, has the same sign as r²SCAN+rVV10.", "zero_point_term_to_add_eV": {"r²SCAN+rVV10": 0.04}}, {"quantity": "reverse barrier", "definition": "The energy of saddle 2 less that of the path's end. It's the largest such rise on the way back from the path's end.", "eV": {"r²SCAN+rVV10": 0.05, "HSE06-D3(BJ)": 0.01, "rev-vdW-DF2": 0.06, "RPBE": 0.07, "ωB97M-V": 0.09}, "agreement": "The slab's 4 methods with dispersion span 0.08 eV.", "zero_point_term_to_add_eV": {"r²SCAN+rVV10": -0.01}}, {"quantity": "largest rise", "definition": "Each method's own largest rise from one state to a later one, between the reactants and the products, among the states that it calculated. In r²SCAN+rVV10 it's from the adsorbed complex to the products apart.", "eV": {"r²SCAN+rVV10": 1.87, "HSE06-D3(BJ)": 1.88, "rev-vdW-DF2": 1.71, "RPBE": 1.4, "ωB97M-V": 1.87}, "agreement": "The slab's 4 methods with dispersion span 0.17 eV, or 9% of r²SCAN+rVV10's value.", "zero_point_term_to_add_eV": {"r²SCAN+rVV10": -0.06}}, {"quantity": "adsorption energy", "definition": "The energy of the adsorbed complex less that of the reactants apart. It's negative where the gas binds, before it reacts. Only places near the reacting sites were searched.", "eV": {"r²SCAN+rVV10": -0.54, "HSE06-D3(BJ)": -0.58, "rev-vdW-DF2": -0.39, "RPBE": 0.32, "ωB97M-V": -0.54}, "agreement": "The slab's 4 methods with dispersion agree on the sign, and span 0.19 eV, or 35% of r²SCAN+rVV10's value. RPBE, without dispersion, has the opposite sign to r²SCAN+rVV10.", "zero_point_term_to_add_eV": {"r²SCAN+rVV10": 0.03}}, {"quantity": "reaction energy", "definition": "The energy of the products apart less that of the reactants apart. It's negative where the step releases energy. The surface after was relaxed from this path's end, and may not be in its lowest form.", "eV": {"r²SCAN+rVV10": 1.33, "HSE06-D3(BJ)": 1.31, "rev-vdW-DF2": 1.33, "RPBE": 1.4, "ωB97M-V": 1.33}, "agreement": "The slab's 4 methods with dispersion agree on the sign, and span 0.02 eV, or 2% of r²SCAN+rVV10's value. RPBE, without dispersion, has the same sign as r²SCAN+rVV10.", "zero_point_term_to_add_eV": {"r²SCAN+rVV10": -0.03}}, {"quantity": "reaction energy before anything leaves", "definition": "The energy of the path's end less that of the reactants apart.", "eV": {"r²SCAN+rVV10": 0.04, "HSE06-D3(BJ)": 0.17, "rev-vdW-DF2": 0.39, "RPBE": 1.13, "ωB97M-V": 0.09}, "agreement": "The slab's 4 methods with dispersion agree on the sign, and span 0.35 eV. RPBE, without dispersion, has the same sign as r²SCAN+rVV10.", "zero_point_term_to_add_eV": {"r²SCAN+rVV10": 0.04}}, {"quantity": "desorption energy of what leaves", "definition": "The energy of the products apart less that of the path's end. It includes the surface's relaxation afterwards, and no barrier to it was searched for.", "eV": {"r²SCAN+rVV10": 1.29, "HSE06-D3(BJ)": 1.14, "rev-vdW-DF2": 0.93, "RPBE": 0.27, "ωB97M-V": 1.24}, "agreement": "The slab's 4 methods with dispersion agree on the sign, and span 0.36 eV, or 28% of r²SCAN+rVV10's value. RPBE, without dispersion, has the same sign as r²SCAN+rVV10.", "zero_point_term_to_add_eV": {"r²SCAN+rVV10": -0.07}}], "rate_constants": {"about": "log₁₀ of rates in s⁻¹ over one saddle at one site, by harmonic transition-state theory. Each takes its method's energies, and r²SCAN+rVV10's quantum vibrations of the atoms that the zero-point terms cover, with those under 50 cm⁻¹ raised to that. The spread is that of the methods with dispersion. It isn't the whole error, since tunnelling, other paths, anharmonic motion and the other atoms' entropy are left out. None is given where a barrier is too low for the theory, or from a molecule that the method binds by under 3kT. They haven't been checked against measurements, and aren't rates of growth or etching.", "tables": [{"of": "From the gas over saddle 2. It's for a free site and an ideal gas at 1 Torr, and holds while adsorbed molecules mostly desorb again. None is given where they would mostly fill the site. The products lie above this saddle, so the whole step can be far slower.", "rates": [{"celsius": 150, "log10_per_second": {"r²SCAN+rVV10": -0.7, "HSE06-D3(BJ)": -1.8, "rev-vdW-DF2": -5.1, "RPBE": -13.9, "ωB97M-V": -1.8}, "spread_in_decades": 4.4}, {"celsius": 250, "log10_per_second": {"r²SCAN+rVV10": -0.3, "HSE06-D3(BJ)": -1.2, "rev-vdW-DF2": -3.9, "RPBE": -11.0, "ωB97M-V": -1.2}, "spread_in_decades": 3.6}, {"celsius": 350, "log10_per_second": {"r²SCAN+rVV10": -0.1, "HSE06-D3(BJ)": -0.8, "rev-vdW-DF2": -3.0, "RPBE": -9.0, "ωB97M-V": -0.8}, "spread_in_decades": 2.9}]}, {"of": "From the adsorbed complex over saddle 2. The molecule can desorb instead, so this doesn't rank gases by how readily they react. The products lie above this saddle, so the whole step can be far slower.", "rates": [{"celsius": 150, "log10_per_second": {"r²SCAN+rVV10": 4.1, "HSE06-D3(BJ)": 2.7, "rev-vdW-DF2": 1.6, "RPBE": null, "ωB97M-V": 3.1}, "spread_in_decades": 2.5}, {"celsius": 250, "log10_per_second": {"r²SCAN+rVV10": 5.5, "HSE06-D3(BJ)": 4.4, "rev-vdW-DF2": 3.5, "RPBE": null, "ωB97M-V": 4.7}, "spread_in_decades": 2.0}, {"celsius": 350, "log10_per_second": {"r²SCAN+rVV10": 6.5, "HSE06-D3(BJ)": 5.5, "rev-vdW-DF2": 4.8, "RPBE": null, "ωB97M-V": 5.8}, "spread_in_decades": 1.7}]}, {"of": "Backwards from the path's end over saddle 2. The molecule can desorb instead, so this doesn't rank gases by how readily they react.", "rates": [{"celsius": 150, "log10_per_second": {"r²SCAN+rVV10": null, "HSE06-D3(BJ)": null, "rev-vdW-DF2": 12.0, "RPBE": 12.0, "ωB97M-V": 11.7}}, {"celsius": 250, "log10_per_second": {"r²SCAN+rVV10": null, "HSE06-D3(BJ)": null, "rev-vdW-DF2": null, "RPBE": 12.1, "ωB97M-V": 11.9}}, {"celsius": 350, "log10_per_second": {"r²SCAN+rVV10": null, "HSE06-D3(BJ)": null, "rev-vdW-DF2": null, "RPBE": null, "ωB97M-V": 12.0}}]}]}, "states": {"about": "All of these are r²SCAN+rVV10's, unless a key names another method. An atom's number is its place in the cell, and a bonded neighbour is any atom within about 1.3 times the sum of the covalent radii, which at a saddle can be a mere contact. Energies count from the surface before the step, with any arriving gas far away. An imaginary wavenumber is from DFT's curvature along a direction that the optimiser's model gave, so its size is a lower limit. Stiff vibrations are the harmonic ones above 1300 cm⁻¹, of the atoms around the reacting bonds alone. A slab's gap and edges are those of the whole thin slab at its k-points, surface states and underside included, so they aren't the material's own. Where a molecule has no bound empty level, its LUMO is a state of its box. The dipole is the whole cell's, and is positive where its positive end is on top.", "in_order": [{"state": "the surface before the step", "is": "a minimum", "lengths_Å": {"F112–Zr17": 1.88}, "bonded_neighbours_Å": {"Zr17": "F112 1.88, F49 1.99, F70 2.06, F61 2.09, F73 2.10, F77 2.11", "F112": "Zr17 1.88"}, "bader_charges_e": {"Zr17": 2.89, "F112": -0.66}, "gap_eV": {"r²SCAN+rVV10": 5.53, "HSE06-D3(BJ)": 7.03}, "band_edges_from_the_vacuum_eV": {"r²SCAN+rVV10": {"highest_filled": -10.1, "lowest_empty": -4.57}, "HSE06-D3(BJ)": {"highest_filled": -11.23, "lowest_empty": -4.21}}, "dipole_e_Å": 0.5}, {"state": "the arriving gas", "is": "a molecule of ZnC₂H₆", "lengths_Å": {"Zn136–C141": 1.91}, "bonded_neighbours_Å": {"Zn136": "C141 1.91, C137 1.91", "C141": "H143 1.09, H142 1.09, H144 1.09, Zn136 1.91"}, "bader_charges_e": {"Zn136": 0.8, "C141": -0.37}, "homo_lumo_gap_eV": {"r²SCAN+rVV10": 5.91, "HSE06-D3(BJ)": 6.18}}, {"state": "the adsorbed complex", "is": "a minimum off the path, the lowest that was found with the gas whole, which may lie at another site", "energy_eV": -0.54, "lengths_Å": {"Zn136–C141": 1.92, "Zn136–F120": 2.63, "Zn136–F113": 3.06}, "bonded_neighbours_Å": {"F113": "Zr21 1.89", "F120": "Zr20 1.91", "Zn136": "C137 1.92, C141 1.92", "C141": "H142 1.09, H144 1.09, H143 1.09, Zn136 1.92"}, "bader_charges_e": {"F113": -0.66, "F120": -0.69, "Zn136": 0.87, "C141": -0.36, "sum over the atoms from the gas": 0.05}, "gap_eV": {"r²SCAN+rVV10": 1.9, "HSE06-D3(BJ)": 2.76}, "dipole_e_Å": 0.48}, {"state": "the path's start", "is": "a minimum", "energy_eV": -0.43, "lengths_Å": {"C141–Zr17": 4.82, "Zn136–F112": 3.47, "Zn136–C141": 1.93, "F112–Zr17": 1.88}}, {"state": "saddle 1", "is": "a saddle", "energy_eV": -0.17, "lengths_Å": {"C141–Zr17": 3.07, "Zn136–F112": 2.67, "Zn136–C141": 1.95, "F112–Zr17": 1.9}, "angles_deg": {"Zn136–C141–Zr17": 77, "F112–Zr17–C141": 69, "C141–Zn136–F112": 79, "Zr17–F112–Zn136": 89}, "imaginary_wavenumber_per_cm": 45, "bonded_neighbours_Å": {"Zr17": "F112 1.90, F49 2.02, F70 2.10, F61 2.10, F77 2.11, F73 2.12, Zn136 3.24", "F112": "Zr17 1.90", "Zn136": "C137 1.91, C141 1.95, Zr17 3.24", "C141": "H143 1.09, H144 1.10, H142 1.10, Zn136 1.95"}, "bader_charges_e": {"Zr17": 2.87, "F112": -0.68, "Zn136": 0.88, "C141": -0.42}, "gap_eV": {"r²SCAN+rVV10": 2.6, "HSE06-D3(BJ)": 3.5}, "dipole_e_Å": 0.77}, {"state": "intermediate 1", "is": "a minimum", "energy_eV": -0.19, "lengths_Å": {"C141–Zr17": 2.69, "Zn136–F112": 2.72, "Zn136–C141": 1.98, "F112–Zr17": 1.91}}, {"state": "saddle 2", "is": "a saddle", "energy_eV": 0.09, "lengths_Å": {"C141–Zr17": 2.31, "Zn136–F112": 1.9, "Zn136–C141": 2.45, "F112–Zr17": 2.11}, "angles_deg": {"Zn136–C141–Zr17": 86, "F112–Zr17–C141": 76, "C141–Zn136–F112": 77, "Zr17–F112–Zn136": 108}, "imaginary_wavenumber_per_cm": 52, "bonded_neighbours_Å": {"Zr17": "F49 1.94, F112 2.11, F73 2.12, F77 2.17, F61 2.17, F70 2.17, C141 2.31", "F112": "Zn136 1.90, Zr17 2.11", "Zn136": "F112 1.90, C137 1.91, C141 2.45", "C141": "H144 1.10, H142 1.10, H143 1.10, Zr17 2.31, Zn136 2.45"}, "bader_charges_e": {"Zr17": 2.76, "F112": -0.74, "Zn136": 1.07, "C141": -0.54}, "gap_eV": {"r²SCAN+rVV10": 3.24, "HSE06-D3(BJ)": 4.25}, "dipole_e_Å": 1.04}, {"state": "the path's end", "is": "a minimum", "energy_eV": 0.04, "lengths_Å": {"C141–Zr17": 2.23, "Zn136–F112": 1.87, "Zn136–C141": 3.17, "F112–Zr17": 2.13}, "bonded_neighbours_Å": {"Zr17": "F49 2.07, F70 2.12, F112 2.13, F73 2.15, F77 2.16, F61 2.16, C141 2.23", "F112": "Zn136 1.87, Zr17 2.13", "Zn136": "F112 1.87, F110 2.16, C137 1.90", "C141": "H144 1.09, H142 1.10, H143 1.10, Zr17 2.23"}, "bader_charges_e": {"Zr17": 2.73, "F112": -0.74, "Zn136": 1.08, "C141": -0.44}, "gap_eV": {"r²SCAN+rVV10": 3.05, "HSE06-D3(BJ)": 4.09}, "dipole_e_Å": 1.18, "other_bonds_since_the_reactants": "F110–Zn136 formed"}, {"state": "the surface after the step", "is": "a minimum", "lengths_Å": {"C141–Zr17": 2.18}, "stiff_vibrations_per_cm": [1391, 1410, 2967, 3065, 3104], "bonded_neighbours_Å": {"Zr17": "F49 1.99, F70 2.06, F73 2.10, F61 2.14, F77 2.16, C141 2.18", "C141": "H143 1.09, H144 1.09, H142 1.10, Zr17 2.18"}, "bader_charges_e": {"Zr17": 2.73, "C141": -0.53}, "gap_eV": {"r²SCAN+rVV10": 3.21, "HSE06-D3(BJ)": 4.28}, "band_edges_from_the_vacuum_eV": {"r²SCAN+rVV10": {"highest_filled": -7.52, "lowest_empty": -4.31}, "HSE06-D3(BJ)": {"highest_filled": -8.22, "lowest_empty": -3.94}}, "dipole_e_Å": 0.75}, {"state": "the leaving gas", "is": "a molecule of ZnCH₃F", "lengths_Å": {"Zn136–F112": 1.73}, "stiff_vibrations_per_cm": [1451, 1453, 3040, 3125, 3126], "bonded_neighbours_Å": {"F112": "Zn136 1.73", "Zn136": "F112 1.73, C137 1.89"}, "bader_charges_e": {"F112": -0.72, "Zn136": 1.01}, "homo_lumo_gap_eV": {"r²SCAN+rVV10": 6.91, "HSE06-D3(BJ)": 7.41}}]}, "structures": {"about": "Positions in Å of the reacting groups and the atoms that hold them, with the vacuum along +z. The minima and saddles are r²SCAN+rVV10's. The slab is periodic in its plane, so two bonded atoms may be printed a cell apart.", "the path's start": "Zr17 1.15 2.71 14.73; F49 -0.48 1.57 14.68; F61 -0.09 4.37 14.42; F70 2.49 1.16 14.54; F73 2.74 4.04 14.40; F77 0.92 2.80 12.64; F110 3.59 5.93 15.85; F112 1.22 3.01 16.59; Zn136 1.63 6.29 17.65; C137 2.59 5.38 19.03; H138 2.93 4.40 18.66; H139 3.48 5.95 19.31; H140 1.99 5.22 19.92; C141 0.64 7.24 16.29; H142 1.04 8.25 16.18; H143 0.76 6.72 15.34; H144 -0.43 7.32 16.50", "saddle 1": "Zr17 1.09 2.67 14.83; F49 -0.62 1.60 14.69; F61 -0.13 4.32 14.39; F70 2.47 1.17 14.37; F73 2.72 3.99 14.49; F77 0.88 2.67 12.73; F110 3.56 5.97 15.85; F112 1.34 1.90 16.55; Zn136 2.62 4.13 17.29; C137 4.37 3.44 17.65; H138 4.80 3.02 16.73; H139 5.04 4.23 18.00; H140 4.36 2.64 18.39; C141 0.81 4.81 17.03; H142 0.63 5.19 18.04; H143 0.75 5.66 16.35; H144 -0.04 4.14 16.86", "saddle 2": "Zr17 1.25 2.78 14.85; F49 -0.23 1.53 14.85; F61 -0.09 4.40 14.29; F70 2.48 1.03 14.44; F73 2.65 4.21 14.17; F77 0.88 2.75 12.71; F110 3.61 5.71 15.88; F112 2.86 2.71 16.21; Zn136 2.70 4.17 17.41; C137 3.02 5.13 19.03; H138 4.09 5.23 19.20; H139 2.59 6.13 18.93; H140 2.57 4.62 19.88; C141 0.38 3.69 16.78; H142 0.55 3.17 17.73; H143 0.40 4.78 16.97; H144 -0.67 3.50 16.54", "the path's end": "Zr17 1.14 2.71 14.81; F49 -0.49 1.46 14.59; F61 -0.09 4.41 14.33; F70 2.39 1.02 14.48; F73 2.57 4.18 14.18; F77 0.82 2.74 12.68; F110 3.67 5.60 15.91; F112 2.71 2.84 16.26; Zn136 2.99 4.24 17.46; C137 3.09 5.12 19.14; H138 4.12 5.12 19.50; H139 2.76 6.15 19.00; H140 2.45 4.62 19.87; C141 0.10 3.18 16.72; H142 0.33 2.42 17.47; H143 0.42 4.16 17.12; H144 -0.98 3.23 16.58"}, "run_times": ["search for a molecule's low forms with the learned potential OrbMol-v2, 2 runs (6 to 9 atoms): 13 to 14 s each on 8 vCPUs (AMD EPYC, Intel Xeon).", "search for the step's paths with the learned potential PET-MAD and D3(BJ) (144 atoms): 10,613 s on 16 vCPUs (AMD EPYC).", "r²SCAN+rVV10 relaxation, with the learned potential PET-MAD choosing the steps, 11 runs (135 to 144 atoms): 48 to 887 s each on 16 vCPUs (AMD EPYC, Intel Xeon).", "r²SCAN+rVV10 single point, with a search for lower electronic states, 16 runs (135 to 144 atoms): 111 to 542 s each on 16 vCPUs (AMD EPYC, AMD EPYC 9755, Intel Xeon, Intel Xeon 6975P-C).", "r²SCAN+rVV10 relaxation of a molecule in the DFT code, with the learned potential PET-MAD choosing the steps, 3 runs (6 to 9 atoms): 24 to 36 s each on 8 vCPUs (AMD EPYC, Intel Xeon).", "r²SCAN+rVV10 single point of a molecule in the DFT code, with a search for lower electronic states, 5 runs (6 to 9 atoms): 26 to 43 s each on 8 vCPUs (AMD EPYC, Intel Xeon).", "r²SCAN+rVV10 search for saddles and their ends in the DFT code, with the learned potential PET-MAD choosing the steps (144 atoms): 4,614 s on 16 vCPUs (AMD EPYC).", "rev-vdW-DF2 single point of a molecule in the DFT code, with a search for lower electronic states, 4 runs (6 to 9 atoms): 17 to 29 s each on 8 vCPUs (AMD EPYC, Intel Xeon).", "RPBE single point of a molecule in the DFT code, with a search for lower electronic states, 4 runs (6 to 9 atoms): 13 to 19 s each on 8 vCPUs (AMD EPYC, Intel Xeon).", "HSE06-D3(BJ) single point of a molecule in the DFT code, with a search for lower electronic states, 4 runs (6 to 9 atoms): 32 to 40 s each on 8 vCPUs (AMD EPYC, Intel Xeon).", "ωB97M-V single point of a molecule in the DFT code, with a search for lower electronic states, 2 runs (6 to 9 atoms): 83 to 161 s each on 8 vCPUs (Intel Xeon).", "rev-vdW-DF2 single point, with a search for lower electronic states, 3 runs (135 to 138 atoms): 48 to 102 s each on 16 vCPUs (AMD EPYC, Intel Xeon).", "RPBE single point, with a search for lower electronic states, 3 runs (135 to 138 atoms): 36 to 59 s each on 16 vCPUs (AMD EPYC).", "HSE06-D3(BJ) single point, with a search for lower electronic states, 2 runs (135 to 138 atoms): 593 to 883 s each on 16 vCPUs (AMD EPYC, Intel Xeon).", "ωB97M-V single point, with a search for lower electronic states (135 atoms): 2,100 s on 16 vCPUs (AMD EPYC).", "rev-vdW-DF2 single points on 5 structures in the DFT code, with a search for lower electronic states (144 atoms): 339 s on 16 vCPUs (AMD EPYC).", "RPBE single points on 5 structures in the DFT code, with a search for lower electronic states (144 atoms): 391 s on 16 vCPUs (AMD EPYC).", "HSE06-D3(BJ) single points on 5 structures in the DFT code, with a search for lower electronic states (144 atoms): 115 s on one H100.", "ωB97M-V single points on 5 structures in the DFT code, with a search for lower electronic states (144 atoms): 319 s on one H100.", "r²SCAN+rVV10 force constants by finite differences in the DFT code, 6 runs (135 to 144 atoms): 1,124 to 2,983 s each on 16 vCPUs (AMD EPYC, Intel Xeon).", "r²SCAN+rVV10 force constants by finite differences in the DFT code, 2 runs (6 to 9 atoms): 145 to 254 s each on 8 vCPUs (AMD EPYC, Intel Xeon).", "search for bound states with the learned potential PET-MAD and D3(BJ) (144 atoms): 311 s on 16 vCPUs (Intel Xeon).", "HSE06-D3(BJ) single point, with a search for lower electronic states (135 atoms): 21 s on one H200.", "ωB97M-V single point, with a search for lower electronic states (135 atoms): 58 s on one H100.", "search for low forms with the learned potential PET-MAD and D3(BJ) (138 atoms): 1,819 s on 16 vCPUs (AMD EPYC).", "a run of the DFT code that needed more memory (138 atoms): 960 s on 16 vCPUs (AMD EPYC).", "ωB97M-V single point, with a search for lower electronic states (138 atoms): 2,432 s on 32 vCPUs (AMD EPYC 9755).", "r²SCAN+rVV10 relaxation of a molecule in the DFT code, with the learned potential OrbMol-v2 choosing the steps, 2 runs (6 to 9 atoms): 19 to 20 s each on 16 vCPUs (AMD EPYC).", "a run of the DFT code that needed more memory, 2 runs (6 to 9 atoms): 49 to 50 s each on 8 vCPUs (AMD EPYC).", "ωB97M-V single point of a molecule in the DFT code, with a search for lower electronic states, 2 runs (6 to 9 atoms): 17 to 18 s each on one H200."]}